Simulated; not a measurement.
{"formula": "Ti4O7", "space_group": "C2/m", "property": "electric field gradients and quadrupole couplings", "method": {"name": "r²SCAN+U (U = 1.4 eV on Ti)", "program": "dft", "known_error": "In our tests on 74 crystals, none a known magnet or with a U, 83 quadrupole couplings lay typically 10% from the measured ones, but small ones can be far off, and in four salts with nearly degenerate d orbitals Fe's Mössbauer splittings were mostly 1.6 to 3 times too large."}, "notes": ["The gradients are for atoms at rest. Vzz is the tensor's principal value of largest size. A coupling is the size of eQVzz/h, for the isotope's tabulated quadrupole moment Q (Stone, IAEA, INDC(NDS)-0833, 2021). A site's number counts its element's sites in the structure's order.", "The gradients are those of the magnetic state, whose order, uneven filling of the orbitals or slight distortion can give a site a gradient or an asymmetry that the structure's symmetry forbids. Where it makes a site's atoms differ, the largest is given. An NQR line leaves out the hyperfine field of that order, which would split it.", "The remaining notes are on the crystal's structure and ground state.", "r²SCAN+U can choose the wrong magnetic order, or give one to a crystal that really has none.", "A U can give moments to a compound with one d electron that really has none, as it does the metal SrVO₃, and VO₂, whose ions really pair."], "caution": "Some of these results are doubtful; see the notes after them.", "structure": {"cell": {"a": 6.264, "b": 8.854, "c": 5.105, "beta": 99.63}, "sites": [["Ti", "4g", 0, 0.313, 0], ["Ti", "4i", 0.2576, 0, 0.392], ["O", "2c", 0, 0, 0.5], ["O", "4i", 0.4313, 0, 0.7355], ["O", "8j", 0.2308, 0.1732, 0.1913]], "relaxed_in": "r²SCAN+U (U = 1.4 eV on Ti)", "starting_structure": "a calculated one from the Alexandria database"}, "values": {"sites": {"Ti1": {"Vzz_1e21_V_per_m2": 5.19, "asymmetry": 0.8, "Vzz_axis": "at 59° to its shortest bond (to O)", "isotope": "49Ti", "quadrupole_coupling_size_MHz": 31.0, "highest_NQR_line_MHz": 6.18}, "Ti2": {"Vzz_1e21_V_per_m2": -2.06, "asymmetry": 0.65, "Vzz_axis": "at 29° to its shortest bond (to O)", "isotope": "49Ti", "quadrupole_coupling_size_MHz": 12.3, "highest_NQR_line_MHz": 2.52}, "O1": {"Vzz_1e21_V_per_m2": 0.58, "asymmetry": 0.4, "isotope": "17O", "quadrupole_coupling_size_MHz": 0.362, "highest_NQR_line_MHz": 0.105}, "O2": {"Vzz_1e21_V_per_m2": -1.59, "asymmetry": 0.64, "isotope": "17O", "quadrupole_coupling_size_MHz": 0.985, "highest_NQR_line_MHz": 0.277}, "O3": {"Vzz_1e21_V_per_m2": 1.2, "asymmetry": 0.81, "isotope": "17O", "quadrupole_coupling_size_MHz": 0.743, "highest_NQR_line_MHz": 0.203}}}, "ground_state": {"method": "r²SCAN+U", "program": "dft", "energy_above_hull_meV_per_atom": 43, "magnetic_order": "antiferromagnetic"}, "notes_on_the_results": {"notes": ["Where the asymmetry is near 1, Vzz's sign and axis say little.", "The remaining notes are on the crystal's structure and ground state.", "Another structure of this formula, one from the Materials Project in space group P1, lies 39 meV per atom below the crystal.", "The electrons with a U may settle in several states, and this is the lowest that a search found in this cell."]}, "run_times": {"this_property": ["r²SCAN+U single point with electric field gradients (11 atoms, 288 k-points, spin-polarised): 28 s on 16 vCPUs (AMD EPYC)."]}}